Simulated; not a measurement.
{"material": "amorphous SiO₂/largely crystalline HfO₂ with an oxide layer of 50% La and 50% Pa", "family": "dipole layers between amorphous silica and largely crystalline hafnia", "design": {"dopant": "La", "codopant": "Pa", "share": 50}, "added_cations_1e14_per_cm2": {"La": 3.63, "Pa": 3.63}, "method": "Learned potentials made this structure. NEP89 quenched the two films, and PET-MAD relaxed them, and then, with every mass set to 25 u, melted the middle of the stack at 5000 K, held it at 3200 K for 4.5 ps, cooled it to 1400 K in 9 ps and then to 100 K, and relaxed it. r²SCAN at 500 eV (PAW, Γ point, dipole correction) then relaxed it for up to 12 steps, towards 0.12 eV/Å. Atoms tagged 0 stayed where the potentials put them, and those tagged 2 moved as one body. The undoped stacks' and crystalline oxides' values were calculated beforehand in the DFT code, with the same PAW files. A threshold shift is the vacuum step of a blank, which is the same stack with a layer of HfO₂, less this stack's.", "check_against_measurements": "This method missed its check: for six elements, differences between mean shifts were 0.32 V off, where 0.25 was allowed and predicting no change gives 0.44. That supports a large change's direction, and not its size. The other quantities are unchecked. No measured shift was compared for Pa.", "limits": "There is no silicon channel, gate metal or fixed charge, and the layer was put at the interface by hand. The potentials have no explicit long-range electrostatics. PET-MAD's energies favour large dipoles more than r²SCAN's do, so it probably exaggerates differences between layers. The slab's free faces can set its gap. The melt's height is fixed by an assumed volume for each oxide, which the added thickness mostly repeats.", "note": "This is one small glass. Its step scatters from glass to glass by 0.6 to 1.2 V, depending on the layer, so only the mean of many is a prediction. A state's shares are as the DFT code divides it among the atoms, and another division would give other shares.", "zero_of_the_shifts": "The blank only adds HfO₂ to HfO₂, which should shift nothing, yet its vacuum step lies 0.26 ± 0.05 V from that of the stack with no layer, for an unknown cause. So the zero of these shifts is unsure by about that much, and those from the blank were mostly more negative than the measured ones.", "threshold_shift_of_all_cells_V": {"mean": -0.387, "standard_error": 0.07, "cells": 128, "mean_from_the_stack_with_no_layer": -0.122}, "r2SCAN": {"vacuum_step_hafnia_less_silica_eV": -0.455, "slab_gap_eV": 3.209, "highest_filled_state_shares": {"O": 0.96, "Si": 0.0, "Hf": 0.04, "Pa": 0.0, "La": 0.0}, "lowest_empty_state_shares": {"O": 0.1, "Si": 0.0, "Hf": 0.0, "Pa": 0.89, "La": 0.0}, "threshold_shift_V": -1.451, "largest_force_left_eV_per_angstrom": 0.105, "dopants": {"La": {"effective_coordination_number": 5.15, "oxygen_bond_angstrom": 2.399, "share_of_its_oxygens_on_Si": 0.55, "share_of_its_oxygens_on_Hf": 0.35}, "Pa": {"effective_coordination_number": 4.59, "oxygen_bond_angstrom": 2.13, "share_of_its_oxygens_on_Si": 0.44, "share_of_its_oxygens_on_Hf": 0.39}}, "Si_O_Si_bridges": 37, "oxygens_on_one_Si": 22, "O_O_bonds": 0}, "structure_from_the_learned_potentials": {"cell_angstrom": [10.5, 10.5, 30.0], "elements": "O O O O O Si O Si O O O O Si O Si O Si O Si O O O O Si O Si Si Si O Si O O O Si O Si Si O Si Si O O Si O O Si O Si O O O O O O O Si Si O O O O Si O O O O O O Si O O Si O Hf O O O O Hf Hf O O Hf O O Hf O O Hf O Hf O O O O O Hf O Hf O O O O O O O Hf O O O Hf Hf Hf O O Hf O Hf Hf O O O Hf Hf Hf O O O O O O Hf Hf Hf O O Hf O O O O O O Hf O O O Pa O O O La O O O O O Pa La O Pa La O La O Pa O O", "tags": "000101110101011001100000000101101110000000101101110011000101111110111101122221211211221121212222121122221221211221121212221111222112111211111212111111111111111111111111", "positions_angstrom": [[1.98, 3.914, 8.076], [7.871, 2.614, 8.194], [5.545, 5.747, 6.698], [5.655, 9.702, 16.981], [4.013, 0.08, 6.117], [3.5, 3.943, 12.613], [0.335, 7.352, 11.508], [10.414, 5.813, 11.306], [9.98, 6.447, 5.316], [8.893, 6.001, 10.533], [4.756, 4.007, 8.465], [5.007, 0.771, 11.772], [0.583, 4.335, 8.805], [7.418, 9.725, 9.535], [4.044, 7.751, 10.847], [0.914, 9.46, 9.055], [7.845, 2.907, 6.579], [4.318, 4.19, 11.197], [2.284, 10.228, 9.669], [8.814, 4.104, 6.057], [8.344, 1.584, 5.743], [6.611, 7.559, 8.375], [1.002, 4.284, 5.662], [5.262, 9.753, 6.734], [1.362, 9.98, 6.541], [8.335, 0.04, 6.265], [10.143, 5.045, 6.156], [1.521, 1.533, 12.244], [5.351, 8.254, 6.11], [5.149, 9.605, 15.432], [6.832, 2.455, 14.781], [2.798, 0.661, 8.369], [2.812, 5.21, 13.335], [1.223, 2.964, 16.703], [8.568, 6.483, 14.326], [9.176, 7.733, 5.954], [5.084, 4.227, 6.896], [10.095, 8.07, 7.251], [2.203, 3.553, 6.488], [0.196, 9.522, 7.606], [6.27, 3.27, 6.328], [4.989, 9.603, 8.321], [9.233, 0.994, 11.87], [9.394, 0.018, 7.521], [8.991, 1.125, 10.253], [4.779, 4.96, 9.851], [2.123, 1.965, 6.183], [8.2, 6.375, 15.933], [9.698, 9.978, 12.108], [6.364, 5.333, 9.96], [6.756, 10.362, 6.605], [8.835, 9.25, 5.336], [3.942, 6.393, 9.893], [0.866, 2.894, 18.327], [10.26, 2.956, 8.978], [2.582, 0.539, 6.77], [6.294, 7.138, 6.827], [5.543, 8.344, 10.632], [7.734, 7.048, 6.146], [1.657, 0.709, 13.603], [8.176, 3.52, 10.634], [7.616, 5.021, 10.916], [7.161, 5.184, 12.447], [7.682, 4.825, 16.05], [2.374, 2.871, 12.205], [10.331, 5.324, 7.759], [4.552, 3.216, 13.651], [0.848, 5.078, 10.192], [8.795, 2.537, 9.504], [7.999, 1.536, 12.728], [3.7, 4.014, 6.079], [6.132, 8.884, 9.233], [5.336, 7.324, 21.134], [1.845, 7.267, 23.156], [5.342, 0.584, 24.684], [0.094, 0.897, 22.858], [5.341, 3.391, 24.622], [9.286, 4.698, 20.218], [8.846, 2.017, 23.151], [0.634, 7.947, 17.213], [8.274, 9.956, 20.327], [1.842, 0.584, 24.679], [1.892, 0.659, 18.643], [3.537, 1.739, 19.053], [5.346, 8.644, 24.63], [5.346, 7.268, 23.161], [4.045, 0.21, 15.027], [5.154, 2.528, 16.905], [3.596, 9.932, 24.256], [1.84, 7.314, 21.04], [0.096, 9.934, 24.254], [4.122, 4.638, 19.458], [3.594, 0.898, 22.864], [8.845, 5.832, 24.681], [5.34, 5.83, 24.684], [7.099, 8.676, 22.679], [3.168, 6.909, 14.347], [0.094, 6.15, 22.862], [1.986, 10.232, 15.298], [0.166, 9.253, 15.661], [1.843, 5.83, 24.677], [3.594, 6.151, 22.861], [1.841, 3.391, 24.617], [7.094, 6.152, 22.869], [5.249, 5.824, 14.353], [3.588, 3.42, 22.667], [0.092, 4.68, 24.246], [7.147, 2.961, 18.869], [0.094, 8.671, 22.676], [0.062, 3.378, 15.691], [10.154, 9.593, 20.603], [3.59, 4.681, 24.248], [5.343, 2.016, 23.155], [0.022, 8.369, 19.13], [8.825, 2.283, 21.043], [7.096, 9.934, 24.26], [5.417, 2.439, 20.986], [1.843, 2.016, 23.148], [7.012, 8.386, 20.501], [1.848, 8.642, 24.625], [8.843, 3.392, 24.62], [0.089, 3.422, 22.663], [0.17, 3.014, 20.279], [3.558, 3.13, 20.553], [0.207, 6.304, 20.286], [8.979, 7.431, 21.051], [7.092, 3.425, 22.669], [7.095, 0.902, 22.87], [8.846, 8.643, 24.633], [0.122, 0.799, 19.633], [2.315, 9.876, 20.125], [7.093, 4.682, 24.253], [7.53, 3.671, 20.555], [3.649, 8.471, 20.503], [4.858, 5.73, 17.008], [8.849, 0.585, 24.681], [5.545, 7.665, 17.498], [1.834, 2.139, 21.073], [2.062, 9.545, 17.354], [7.865, 8.076, 12.316], [6.953, 7.421, 18.779], [3.603, 8.674, 22.674], [3.791, 7.497, 18.677], [8.846, 7.27, 23.162], [4.48, 8.111, 15.43], [4.13, 7.446, 12.443], [10.45, 2.032, 12.228], [5.829, 1.3, 13.327], [1.679, 1.392, 16.516], [3.061, 8.932, 10.272], [6.264, 9.63, 14.237], [5.843, 1.101, 18.772], [6.917, 7.367, 15.964], [2.559, 3.922, 16.598], [9.482, 6.92, 16.699], [0.872, 6.171, 18.395], [2.03, 8.462, 14.036], [2.897, 5.519, 18.029], [9.155, 8.601, 10.268], [10.251, 5.022, 12.658], [6.504, 7.175, 13.404], [10.159, 8.193, 13.668], [5.358, 9.582, 19.968], [9.065, 3.726, 14.071], [1.455, 4.626, 20.4], [5.536, 3.993, 15.761], [2.12, 6.778, 16.198], [1.824, 0.682, 10.872]]}, "structure_after_r2SCAN": {"cell_angstrom": [10.5, 10.5, 30.0], "elements": "O O O O O Si O Si O O O O Si O Si O Si O Si O O O O Si O Si Si Si O Si O O O Si O Si Si O Si Si O O Si O O Si O Si O O O O O O O Si Si O O O O Si O O O O O O Si O O Si O Hf O O O O Hf Hf O O Hf O O Hf O O Hf O Hf O O O O O Hf O Hf O O O O O O O Hf O O O Hf Hf Hf O O Hf O Hf Hf O O O Hf Hf Hf O O O O O O Hf Hf Hf O O Hf O O O O O O Hf O O O Pa O O O La O O O O O Pa La O Pa La O La O Pa O O", "tags": "000101110101011001100000000101101110000000101101110011000101111110111101122221211211221121212222121122221221211221121212221111222112111211111212111111111111111111111111", "positions_angstrom": [[1.98, 3.914, 8.076], [7.871, 2.614, 8.194], [5.545, 5.747, 6.698], [5.91, 9.54, 16.779], [4.013, 0.08, 6.117], [3.484, 3.797, 12.568], [0.272, 7.166, 11.575], [10.415, 5.618, 11.351], [9.98, 6.447, 5.316], [8.925, 5.755, 10.51], [4.756, 4.007, 8.465], [4.971, 0.662, 11.656], [0.583, 4.335, 8.805], [7.458, 9.655, 9.57], [4.043, 7.685, 10.827], [0.914, 9.46, 9.055], [7.845, 2.907, 6.579], [4.26, 4.069, 11.144], [2.305, 10.178, 9.653], [8.814, 4.104, 6.057], [8.344, 1.584, 5.743], [6.611, 7.559, 8.375], [1.002, 4.284, 5.662], [5.262, 9.753, 6.734], [1.362, 9.98, 6.541], [8.335, 0.04, 6.265], [10.143, 5.045, 6.156], [1.528, 1.366, 12.262], [5.351, 8.254, 6.11], [5.288, 9.397, 15.293], [6.864, 2.369, 14.561], [2.798, 0.661, 8.369], [2.794, 5.072, 13.258], [1.49, 2.698, 16.541], [8.61, 6.603, 14.216], [9.176, 7.733, 5.954], [5.084, 4.227, 6.896], [10.095, 8.07, 7.251], [2.203, 3.553, 6.488], [0.196, 9.522, 7.606], [6.27, 3.27, 6.328], [4.989, 9.603, 8.321], [9.263, 0.776, 11.705], [9.394, 0.018, 7.521], [9.073, 1.037, 10.118], [4.772, 4.9, 9.862], [2.123, 1.965, 6.183], [8.27, 6.295, 15.801], [9.78, 9.769, 11.835], [6.359, 5.26, 10.031], [6.756, 10.362, 6.605], [8.835, 9.25, 5.336], [3.951, 6.329, 9.874], [1.219, 2.792, 18.181], [10.26, 2.956, 8.978], [2.582, 0.539, 6.77], [6.294, 7.138, 6.827], [5.522, 8.299, 10.603], [7.734, 7.048, 6.146], [1.684, 0.48, 13.58], [8.107, 3.333, 10.664], [7.615, 4.851, 10.957], [7.217, 5.029, 12.493], [7.809, 4.715, 15.786], [2.334, 2.73, 12.245], [10.331, 5.324, 7.759], [4.564, 3.072, 13.574], [0.91, 5.029, 10.201], [8.81, 2.477, 9.481], [7.998, 1.172, 12.587], [3.7, 4.014, 6.079], [6.134, 8.886, 9.245], [5.557, 7.057, 20.973], [2.09, 6.956, 22.988], [5.587, 0.273, 24.515], [0.339, 0.586, 22.689], [5.586, 3.08, 24.453], [9.48, 4.392, 20.089], [9.09, 1.706, 22.983], [0.778, 7.728, 17.11], [8.404, 9.639, 20.085], [2.087, 0.273, 24.51], [2.172, 0.348, 18.537], [3.846, 1.399, 18.887], [5.591, 8.333, 24.461], [5.59, 6.957, 22.992], [4.253, 0.077, 14.886], [5.428, 2.47, 16.836], [3.84, 9.622, 24.087], [2.083, 7.006, 20.878], [0.341, 9.624, 24.085], [4.265, 4.333, 19.34], [3.839, 0.587, 22.695], [9.09, 5.521, 24.513], [5.584, 5.519, 24.515], [7.343, 8.365, 22.51], [3.223, 6.709, 14.312], [0.339, 5.839, 22.693], [2.202, 9.974, 15.223], [0.33, 9.148, 15.659], [2.088, 5.52, 24.508], [3.839, 5.84, 22.693], [2.086, 3.08, 24.448], [7.338, 5.841, 22.7], [5.24, 5.72, 14.257], [3.832, 3.11, 22.498], [0.336, 4.369, 24.077], [7.549, 2.53, 18.692], [0.339, 8.36, 22.507], [0.258, 3.022, 15.587], [10.296, 9.431, 20.442], [3.835, 4.37, 24.079], [5.588, 1.706, 22.986], [0.242, 8.195, 19.034], [9.104, 1.937, 20.896], [7.34, 9.623, 24.091], [5.723, 2.124, 20.795], [2.088, 1.705, 22.979], [7.257, 7.969, 20.27], [2.092, 8.331, 24.456], [9.088, 3.082, 24.452], [0.334, 3.111, 22.494], [0.415, 2.763, 20.116], [3.859, 2.771, 20.388], [0.376, 6.016, 20.172], [9.149, 7.106, 20.878], [7.337, 3.114, 22.5], [7.339, 0.591, 22.701], [9.091, 8.332, 24.465], [0.348, 0.559, 19.414], [2.591, 9.622, 20.041], [7.337, 4.371, 24.084], [7.776, 3.284, 20.383], [3.806, 8.108, 20.343], [4.902, 5.54, 16.92], [9.094, 0.274, 24.512], [5.616, 7.533, 17.522], [2.086, 1.856, 20.884], [2.322, 9.264, 17.251], [7.852, 7.874, 12.095], [7.126, 6.941, 18.597], [3.848, 8.364, 22.505], [3.789, 7.133, 18.555], [9.09, 6.959, 22.993], [4.467, 8.003, 15.418], [4.161, 7.35, 12.409], [10.436, 1.795, 12.235], [5.844, 1.149, 13.195], [1.96, 1.137, 16.448], [3.048, 8.846, 10.228], [6.35, 9.356, 14.058], [6.12, 0.801, 18.497], [6.917, 7.186, 15.903], [2.803, 3.69, 16.329], [9.564, 6.798, 16.584], [0.989, 5.951, 18.279], [2.083, 8.268, 13.964], [2.971, 5.184, 17.927], [9.128, 8.276, 10.12], [10.24, 4.725, 12.625], [6.557, 7.075, 13.317], [10.197, 8.26, 13.601], [5.565, 8.985, 19.355], [9.153, 3.379, 14.053], [1.623, 4.397, 20.266], [5.609, 3.907, 15.601], [2.196, 6.529, 16.114], [1.874, 0.603, 10.872]]}, "run_times": ["melt and quench of 2 cells with the learned potential PET-MAD, 64 runs (168 atoms): 1,933 to 6,230 s each on 4 vCPUs (AMD EPYC, Intel Xeon).", "r²SCAN relaxation, 128 runs (168 atoms): 371 to 2,107 s each on 16 vCPUs (AMD EPYC, Intel Xeon).", "HSE06 single point, 4 runs (168 atoms): 621 to 896 s each on 16 vCPUs (AMD EPYC, Intel Xeon)."]}